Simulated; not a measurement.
{"formula": "Sc4Bi2N", "space_group": "I4/mmm", "property": "relaxed structure and formation energy", "method": {"name": "r²SCAN", "program": "dft", "known_error": "On compounds other than oxides and halides in our tests, it missed measured formation enthalpies by 0.06 eV per atom and volumes by 1.6% on average. Its competing phases and elements may have used any of our builds. Put on one zero, their energies agreed within 0.13 meV per atom in nine of ten, but about one magnetic run in fifty ended in another state."}, "notes": ["A learned potential took the relaxation's first steps, and DFT finished it. No distortion of lower symmetry was looked for, except any that an order of spins or orbitals brings, so the crystal may be unstable against one.", "The hull is built from a list of measured and predicted phases of these elements, in the same method. Most of those were relaxed by a learned potential and then loosely by DFT, which in a few left the potential's cell as it was.", "In our tests the cohesive energies of 22 transition metals missed by 0.4 eV per atom on average, and a compound carries its elements' errors in proportion.", "Without spin–orbit coupling, which lowers free atoms of Tl, Pb, Bi and Po, the cohesive energy is too high.", "The states at the Fermi level are averaged over about 0.1 eV.", "A label such as Sc1 counts that element's sites, in the structure's order.", "The formation energy is relative to hcp Sc (ferromagnetic in r²SCAN, unlike the real metal; the moments lower that metal by about 40 meV per Sc atom), rhombohedral Bi and N₂ molecules.", "Our list of phases has no other structure of this formula, so none was compared."], "caution": "Some of these results are doubtful; see the notes after them.", "values": {"formation_energy_eV_per_atom": -1.096, "energy_above_hull_meV_per_atom": 55, "cohesive_energy_eV_per_atom": 4.73, "band_gap_eV": 0.0, "states_at_fermi_level_per_eV_per_atom": 0.63, "unenhanced_sommerfeld_coefficient_mJ_per_K2_per_mol_of_atoms": 1.47, "density_g_per_cm3": 6.86, "volume_Å3_per_atom": 21.14, "magnetic_order": "ferromagnetic", "kind_of_order_is_decided_in_this_method": true, "net_moment_μB_per_formula_unit": 1.78, "formation_energy_with_spin_orbit_eV_per_atom": -1.07, "band_gap_with_spin_orbit_eV": 0.0, "states_at_fermi_level_with_spin_orbit_per_eV_per_atom": 0.63, "dimensions_of_bonding": 3, "is_polar": false, "nearest_neighbours_Å": {"Sc–N": 2.21, "Sc–Bi": 3.06}, "neighbours": {"Sc1": "2 N at 2.21 Å (180° apart), 8 Sc (4 at 3.12 and 4 at 3.17 Å) and 4 Bi at 3.15 Å", "Sc2": "1 N at 2.28 Å, 5 Bi (1 at 3.06 and 4 at 3.12 Å) and 4 Sc at 3.17 Å", "Bi": "9 Sc (1 at 3.06, 4 at 3.12 and 4 at 3.15 Å)", "N": "6 Sc (4 at 2.21 and 2 at 2.28 Å) [NSc₆ octahedron]"}, "lowest_mixture_of_other_formulas": [{"formula": "Sc5Bi3", "space_group": "Pnma", "share_of_atoms": 0.571, "formation_energy_eV_per_atom": -0.711, "structure_is_from": "the Materials Project"}, {"formula": "ScN", "space_group": "Fm-3m", "share_of_atoms": 0.286, "formation_energy_eV_per_atom": -2.18, "structure_is_from": "the Materials Project"}, {"formula": "ScBi", "space_group": "P6_3/mmc", "share_of_atoms": 0.143, "formation_energy_eV_per_atom": -0.85, "structure_is_from": "our own calculations"}], "energy_above_that_mixture_meV_per_atom": 55}, "structure": {"cell": {"a": 4.415, "c": 15.186}, "sites": [["Sc", "4c", 0, 0.5, 0], ["Sc", "4e", 0, 0, 0.1503], ["Bi", "4e", 0, 0, 0.3519], ["N", "2a", 0, 0, 0]], "relaxed_in": "r²SCAN", "before_relaxation": {"source": "a calculated one from the Alexandria database", "space_group": "I4/mmm", "cell": {"a": 4.442, "c": 15.218}, "sites": [["Sc", "4c", 0, 0.5, 0], ["Sc", "4e", 0, 0, 0.1482], ["Bi", "4e", 0, 0, 0.3511], ["N", "2a", 0, 0, 0]]}}, "notes_on_the_results": {"notes": ["The values with spin–orbit coupling rest on a further run, with no atom moved and the spins started along c. All the others leave it out. In our tests on four compounds of Pb, formation energies lay 0.12 eV per atom below measured enthalpies on average without the coupling, and 0.03 below with it. The coupling's change in the states at the Fermi level is only rough, above all near a band's edge, since its tetrahedra aren't corrected for the bands' curvature.", "DFT often gives a metal weak moments that the real one lacks, so this one's may not be real."]}, "run_times": {"relaxation_and_ground_state": ["The learned potential PET-MAD, first guess at the structure, which DFT may not use (7 atoms): 14 s on 4 vCPUs (AMD EPYC).", "r²SCAN single point, 11 runs: from 6 s (7 atoms, 243 k-points, light settings) to 35 s (14 atoms, 128 k-points, spin-polarised, light settings) on 4 vCPUs (AMD EPYC), summing to 3.3 min.", "r²SCAN single point, 5 runs (spin-polarised): from 11 s (14 atoms, 288 k-points) to 35 s (28 atoms, 144 k-points) on 16 vCPUs (AMD EPYC), summing to 1.7 min.", "r²SCAN relaxation, 3 runs (spin-polarised): from 11 s (7 atoms, 243 k-points, 5 steps) to 52 s (28 atoms, 144 k-points, 7 steps) on 16 vCPUs, summing to 84 s.", "r²SCAN single point with band energies (7 atoms, 576 k-points, bands at 172 k-points, spin-polarised): 14 s on 16 vCPUs (AMD EPYC).", "r²SCAN single point with density of states (7 atoms, 147 k-points, 1,176-point k-mesh for the density of states, spin-polarised): 11 s on 16 vCPUs (AMD EPYC).", "r²SCAN+SOC single point with density of states (7 atoms, 147 k-points, 1,176-point k-mesh for the density of states): 23 s on 16 vCPUs (AMD EPYC).", "Together these used 76 vCPU-minutes."]}}